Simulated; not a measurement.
{"material": "amorphous SiO₂/largely crystalline HfO₂ with an oxide layer of 50% Nb and 50% Tm, at 10.9×10¹⁴ cations/cm²", "family": "thinner and thicker dipole layers between amorphous silica and largely crystalline hafnia", "design": {"dopant": "Nb", "codopant": "Tm", "share": 50, "cations": 12}, "added_cations_1e14_per_cm2": {"Nb": 5.44, "Tm": 5.44}, "method": "Learned potentials made this structure. NEP89 quenched the two films, and PET-MAD relaxed them, and then, with every mass set to 25 u, melted the middle of the stack at 5000 K, held it at 3200 K for 4.5 ps, cooled it to 1400 K in 9 ps and then to 100 K, and relaxed it. r²SCAN in our DFT code at 500 eV (PAW, Γ point, dipole correction) then relaxed it for up to 12 steps, towards 0.12 eV/Å. Atoms tagged 0 stayed where the potentials put them, and those tagged 2 moved as one body. The undoped stacks' and crystalline oxides' values were calculated beforehand in our DFT code, with the same PAW files. A threshold shift is the vacuum step of a blank, which is the same stack with a layer of HfO₂, less this stack's. The learned potential is poor for open 4f shells, so it melted Lu in place of Tm, and only the DFT relaxation tells the two apart. There Tm is trivalent, with its 4f electrons held in the core, so their levels are left out of the gap. The blank's layer has as many cations as this one. What HSE06 adds to the blank is taken from a blank with eight. No cell was tested for whether bonds still join the silica to the hafnia.", "check_against_measurements": "At this dose the method failed its check. With La, Al and Y, mean shifts from the blank were 0.37 V off, where predicting no shift gives 0.29, though the three came out in the measured order. From the stack with no layer, which wasn't the check's zero, they were 0.20 V off. The measured values were interpolated or scaled from other doses, and the other elements and quantities are unchecked at this one. No measured shift was compared for Nb. No measured shift was compared for Tm.", "limits": "There is no silicon channel, gate metal or fixed charge, and the layer was put at the interface by hand. The potentials have no explicit long-range electrostatics. PET-MAD's energies favour large dipoles more than r²SCAN's do, so it probably exaggerates differences between layers. The slab's free faces can set its gap. The melt's height is fixed by an assumed volume for each oxide, which the added thickness mostly repeats.", "note": "This is one small glass. Its step scatters from glass to glass by 0.6 to 1.2 V, depending on the layer, so only the mean of many is a prediction. A state's shares are as our DFT code divides it among the atoms, and another division would give other shares.", "caution": "Some of these results are doubtful; see the notes after them.", "zero_of_the_shifts": "The blank only adds HfO₂ to HfO₂, which should shift nothing, yet its vacuum step lies 0.41 ± 0.05 V from that of the stack with no layer, for an unknown cause. So the zero of these shifts is unsure by about that much, and those from the blank were mostly more negative than the measured ones. This layer's mean shift is negative from the blank and positive from the stack with no layer, so the calculation doesn't show which way it moves a threshold.", "threshold_shift_of_all_cells_V": {"mean": -0.107, "standard_error": 0.078, "cells": 128, "mean_from_the_stack_with_no_layer": 0.303}, "r2SCAN": {"vacuum_step_hafnia_less_silica_eV": -1.498, "slab_gap_eV": 3.038, "highest_filled_state_shares": {"Si": 0.0, "O": 0.94, "Hf": 0.05, "Nb": 0.0, "Tm": 0.0}, "lowest_empty_state_shares": {"Si": 0.0, "O": 0.34, "Hf": 0.03, "Nb": 0.62, "Tm": 0.01}, "threshold_shift_V": 0.855, "largest_force_left_eV_per_angstrom": 0.102, "dopants": {"Nb": {"effective_coordination_number": 4.55, "oxygen_bond_angstrom": 1.92, "share_of_its_oxygens_on_Si": 0.14, "share_of_its_oxygens_on_Hf": 0.5}, "Tm": {"effective_coordination_number": 5.8, "oxygen_bond_angstrom": 2.239, "share_of_its_oxygens_on_Si": 0.17, "share_of_its_oxygens_on_Hf": 0.52}}, "Si_O_Si_bridges": 44, "oxygens_on_one_Si": 8, "O_O_bonds": 0}, "structure_from_the_learned_potentials": {"cell_angstrom": [10.5, 10.5, 31.0], "elements": "Si Si O O Si O Si O Si Si O O O O O O Si O O Si O O Si O O O O O Si O O O O Si O O Si Si O O Si O Si Si O O Si Si O O O O O O Si O O O O O O O Si O O Si O Si Si O O Si O O O O O O Hf O Hf O O O Hf O O O O O O O Hf O O Hf O O O Hf O Hf Hf Hf Hf O Hf O Hf Hf O Hf O O O O O Hf O O Hf Hf O O Hf Hf O O O O O O O O O Hf Hf O O O Hf O Hf Hf Nb Nb O O Tm O O O O O O O O O Tm Nb O Nb Nb O O O O O O Tm O O Tm O Nb O O Tm Tm O", "tags": "010100001110000111011110010011111110011000011100010101100011100111101110222111122111211111221222111121221221211221212112212121111211122211211112111111111111111111111111111111111111", "positions_angstrom": [[4.026, 0.804, 6.031], [8.32, 3.59, 11.756], [7.85, 9.579, 5.185], [7.985, 6.235, 9.804], [6.425, 9.243, 5.942], [7.815, 1.216, 8.398], [9.622, 6.257, 5.86], [5.628, 2.714, 8.678], [4.776, 8.2, 10.476], [1.851, 3.271, 9.986], [2.306, 5.884, 11.634], [0.784, 2.546, 5.34], [5.471, 4.987, 5.391], [0.204, 5.222, 5.159], [9.85, 6.064, 7.478], [5.916, 7.679, 9.472], [6.984, 2.17, 9.454], [1.777, 10.088, 9.548], [6.724, 6.075, 7.452], [6.565, 6.278, 9.044], [0.518, 4.178, 9.635], [3.35, 3.949, 9.968], [0.546, 2.733, 12.719], [9.876, 7.841, 5.513], [8.093, 5.905, 5.35], [5.071, 9.794, 10.608], [2.8, 4.302, 5.279], [1.184, 4.244, 7.352], [8.298, 6.42, 11.399], [6.498, 1.355, 10.745], [1.322, 6.455, 9.078], [2.13, 2.058, 8.989], [5.73, 4.575, 15.886], [4.646, 4.004, 8.981], [5.59, 5.129, 9.635], [3.598, 0.368, 7.564], [8.024, 10.09, 8.308], [2.075, 6.974, 10.419], [4.732, 7.721, 11.993], [4.524, 2.376, 5.875], [1.084, 0.961, 5.643], [5.212, 10.276, 5.558], [9.383, 9.387, 5.754], [8.788, 9.3, 11.215], [9.52, 2.595, 12.253], [5.397, 0.55, 12.975], [1.238, 4.073, 5.74], [2.177, 0.593, 8.353], [4.113, 4.438, 7.532], [3.34, 3.487, 14.051], [6.049, 7.687, 5.544], [3.401, 7.678, 9.816], [2.629, 0.649, 5.162], [8.265, 9.392, 9.701], [6.097, 0.075, 11.594], [6.734, 9.429, 7.544], [9.28, 9.691, 7.36], [1.032, 0.646, 7.231], [7.936, 3.286, 10.163], [1.572, 2.696, 11.468], [1.212, 8.122, 11.131], [10.432, 10.447, 5.061], [4.257, 4.004, 5.974], [7.073, 3.485, 12.757], [9.052, 5.056, 11.806], [1.209, 9.719, 11.025], [10.158, 10.177, 11.316], [0.467, 5.274, 8.372], [1.836, 0.062, 13.76], [9.156, 7.78, 11.589], [2.159, 10.338, 12.178], [6.55, 6.152, 5.857], [5.447, 9.825, 25.127], [7.912, 8.406, 23.784], [2.897, 9.949, 25.24], [1.253, 3.053, 21.557], [6.667, 2.91, 17.792], [0.152, 1.25, 23.229], [10.494, 4.722, 21.012], [10.42, 9.976, 25.283], [9.748, 1.402, 24.93], [4.397, 0.969, 19.176], [0.127, 8.262, 23.189], [1.282, 6.512, 21.452], [9.515, 4.739, 24.797], [6.574, 6.66, 21.574], [0.986, 1.185, 19.39], [4.432, 3.112, 21.241], [6.787, 4.592, 20.056], [0.159, 4.835, 23.147], [3.008, 6.606, 25.168], [7.936, 4.554, 23.613], [5.091, 1.279, 21.105], [0.512, 3.065, 25.076], [8.381, 6.432, 25.258], [6.668, 10.01, 23.557], [0.262, 1.911, 16.533], [6.3, 8.192, 19.592], [5.348, 5.014, 23.121], [2.459, 6.661, 19.679], [5.476, 1.35, 23.321], [5.018, 8.343, 21.155], [4.152, 8.288, 24.678], [1.841, 3.061, 23.551], [7.762, 10.054, 19.776], [2.664, 8.315, 23.264], [1.553, 10.012, 23.634], [8.88, 8.298, 19.585], [4.203, 1.102, 24.931], [0.034, 1.376, 21.131], [9.266, 10.209, 21.153], [9.574, 8.081, 24.835], [0.321, 6.492, 25.139], [3.972, 10.074, 21.332], [2.742, 4.853, 23.323], [4.64, 10.173, 16.836], [5.729, 1.792, 25.939], [5.028, 4.959, 21.011], [7.411, 6.672, 15.101], [8.599, 3.012, 25.639], [6.878, 6.38, 23.74], [7.932, 3.034, 19.301], [7.987, 0.922, 24.209], [4.014, 5.322, 19.114], [4.271, 4.989, 24.832], [7.786, 6.502, 19.915], [10.081, 6.953, 16.73], [8.936, 1.059, 18.776], [9.283, 6.435, 21.258], [3.428, 3.066, 25.001], [1.256, 10.085, 21.566], [9.187, 4.852, 19.101], [3.829, 8.424, 19.192], [5.5, 6.818, 25.114], [2.682, 1.197, 23.409], [1.635, 6.516, 23.57], [5.067, 1.807, 17.392], [6.538, 9.955, 21.493], [5.96, 4.345, 25.618], [1.367, 4.403, 16.557], [5.64, 7.134, 13.594], [3.589, 2.996, 16.982], [10.378, 8.336, 21.046], [6.789, 2.859, 24.699], [2.61, 5.204, 13.419], [5.151, 10.255, 14.738], [5.398, 8.321, 23.118], [1.742, 10.076, 17.522], [2.037, 2.539, 15.461], [4.619, 5.468, 13.539], [4.38, 8.612, 14.421], [0.933, 4.048, 13.613], [6.892, 1.564, 20.244], [4.956, 7.227, 16.856], [2.325, 6.311, 14.784], [1.099, 5.116, 19.315], [2.073, 6.68, 17.59], [5.56, 1.646, 15.425], [3.627, 5.242, 16.996], [0.085, 0.571, 17.672], [0.9, 1.478, 13.733], [5.227, 8.68, 17.867], [0.152, 5.344, 17.521], [7.026, 9.592, 17.793], [3.886, 6.688, 21.232], [9.828, 9.621, 16.706], [1.117, 9.329, 14.452], [9.023, 4.488, 16.528], [7.034, 6.596, 12.35], [2.524, 10.186, 19.653], [3.076, 0.62, 14.668], [7.476, 9.794, 12.054], [8.164, 8.421, 16.386], [9.274, 2.981, 20.938], [7.367, 5.344, 16.381], [6.795, 9.42, 15.014], [1.225, 8.345, 19.619], [5.475, 3.336, 14.053], [1.247, 8.336, 16.278], [7.426, 6.566, 17.79]]}, "structure_after_r2SCAN": {"cell_angstrom": [10.5, 10.5, 31.0], "elements": "Si Si O O Si O Si O Si Si O O O O O O Si O O Si O O Si O O O O O Si O O O O Si O O Si Si O O Si O Si Si O O Si Si O O O O O O Si O O O O O O O Si O O Si O Si Si O O Si O O O O O O Hf O Hf O O O Hf O O O O O O O Hf O O Hf O O O Hf O Hf Hf Hf Hf O Hf O Hf Hf O Hf O O O O O Hf O O Hf Hf O O Hf Hf O O O O O O O O O Hf Hf O O O Hf O Hf Hf Nb Nb O O Tm O O O O O O O O O Tm Nb O Nb Nb O O O O O O Tm O O Tm O Nb O O Tm Tm O", "tags": "010100001110000111011110010011111110011000011100010101100011100111101110222111122111211111221222111121221221211221212112212121111211122211211112111111111111111111111111111111111111", "positions_angstrom": [[4.026, 0.804, 6.031], [8.293, 3.583, 11.717], [7.85, 9.579, 5.185], [7.955, 6.259, 9.83], [6.425, 9.243, 5.942], [7.815, 1.216, 8.398], [9.622, 6.257, 5.86], [5.628, 2.714, 8.678], [4.779, 8.231, 10.463], [1.845, 3.266, 9.968], [2.242, 5.861, 11.644], [0.784, 2.546, 5.34], [5.471, 4.987, 5.391], [0.204, 5.222, 5.159], [9.85, 6.064, 7.478], [5.874, 7.678, 9.432], [6.974, 2.17, 9.444], [1.763, 10.069, 9.521], [6.724, 6.075, 7.452], [6.55, 6.281, 9.04], [0.51, 4.177, 9.635], [3.349, 3.939, 9.973], [0.495, 2.658, 12.649], [9.876, 7.841, 5.513], [8.093, 5.905, 5.35], [5.06, 9.831, 10.527], [2.8, 4.302, 5.279], [1.184, 4.244, 7.352], [8.246, 6.415, 11.43], [6.471, 1.39, 10.757], [1.37, 6.429, 9.044], [2.132, 2.059, 8.973], [5.564, 4.343, 15.768], [4.644, 4.001, 8.98], [5.582, 5.128, 9.64], [3.598, 0.368, 7.564], [8.024, 10.09, 8.308], [2.045, 6.943, 10.423], [4.843, 7.833, 12.004], [4.524, 2.376, 5.875], [1.084, 0.961, 5.643], [5.212, 10.276, 5.558], [9.383, 9.387, 5.754], [8.742, 9.304, 11.219], [9.483, 2.555, 12.152], [5.298, 0.512, 12.947], [1.238, 4.073, 5.74], [2.177, 0.593, 8.353], [4.113, 4.438, 7.532], [3.291, 3.369, 13.954], [6.049, 7.687, 5.544], [3.38, 7.678, 9.901], [2.629, 0.649, 5.162], [8.232, 9.375, 9.7], [6.053, 0.086, 11.565], [6.734, 9.429, 7.544], [9.28, 9.691, 7.36], [1.032, 0.646, 7.231], [7.915, 3.306, 10.126], [1.567, 2.66, 11.44], [1.093, 8.07, 11.046], [10.432, 10.447, 5.061], [4.257, 4.004, 5.974], [7.057, 3.436, 12.727], [9.018, 5.05, 11.815], [1.158, 9.664, 10.966], [10.127, 10.164, 11.286], [0.467, 5.274, 8.372], [1.706, -0.063, 13.687], [9.072, 7.791, 11.653], [2.132, 10.215, 12.135], [6.55, 6.152, 5.857], [5.126, 9.652, 25.037], [7.592, 8.233, 23.694], [2.576, 9.776, 25.15], [0.958, 2.885, 21.468], [6.416, 2.76, 17.72], [-0.171, 1.085, 23.138], [10.193, 4.556, 20.935], [10.099, 9.803, 25.193], [9.428, 1.229, 24.84], [4.164, 0.766, 19.064], [-0.196, 8.087, 23.101], [0.982, 6.338, 21.368], [9.195, 4.566, 24.708], [6.266, 6.506, 21.485], [0.708, 1.011, 19.285], [4.158, 2.929, 21.133], [6.504, 4.42, 19.991], [-0.158, 4.661, 23.063], [2.687, 6.433, 25.078], [7.616, 4.381, 23.524], [4.823, 1.096, 20.998], [0.191, 2.892, 24.987], [8.06, 6.259, 25.168], [6.347, 9.837, 23.467], [0.062, 1.717, 16.397], [6.028, 8.018, 19.485], [5.037, 4.831, 23.029], [2.18, 6.483, 19.602], [5.155, 1.177, 23.232], [4.74, 8.167, 21.054], [3.831, 8.115, 24.589], [1.521, 2.888, 23.461], [7.497, 9.901, 19.676], [2.344, 8.142, 23.174], [1.232, 9.839, 23.544], [8.605, 8.126, 19.494], [3.883, 0.929, 24.841], [-0.244, 1.205, 21.032], [8.98, 10.041, 21.054], [9.253, 7.908, 24.745], [0.0, 6.318, 25.049], [3.689, 9.907, 21.24], [2.421, 4.68, 23.234], [4.401, 9.99, 16.718], [5.408, 1.619, 25.849], [4.73, 4.783, 20.909], [7.3, 6.393, 15.058], [8.278, 2.838, 25.549], [6.557, 6.207, 23.651], [7.661, 2.879, 19.238], [7.666, 0.749, 24.119], [3.743, 5.155, 19.029], [3.95, 4.816, 24.743], [7.504, 6.338, 19.841], [9.833, 6.769, 16.651], [8.668, 0.887, 18.662], [8.982, 6.278, 21.2], [3.107, 2.893, 24.912], [0.962, 9.919, 21.476], [8.912, 4.706, 19.072], [3.567, 8.244, 19.078], [5.179, 6.645, 25.025], [2.361, 1.024, 23.32], [1.314, 6.343, 23.48], [4.832, 1.643, 17.286], [6.251, 9.783, 21.393], [5.639, 4.172, 25.529], [1.15, 4.219, 16.55], [5.619, 7.147, 13.632], [3.39, 2.844, 16.842], [10.09, 8.165, 20.956], [6.468, 2.686, 24.61], [2.635, 5.118, 13.392], [4.858, 10.077, 14.641], [5.074, 8.158, 23.029], [1.484, 9.894, 17.439], [1.814, 2.483, 15.32], [4.55, 5.448, 13.48], [3.976, 8.529, 14.298], [0.893, 3.898, 13.636], [6.641, 1.399, 20.176], [4.72, 7.06, 16.721], [2.292, 6.071, 14.875], [0.832, 4.931, 19.252], [1.811, 6.52, 17.537], [5.453, 1.418, 15.384], [3.374, 5.107, 16.868], [-0.17, 0.406, 17.553], [0.779, 1.345, 13.618], [4.971, 8.5, 17.763], [-0.093, 5.164, 17.465], [6.774, 9.402, 17.677], [3.591, 6.526, 21.154], [9.588, 9.429, 16.601], [0.971, 9.216, 14.378], [8.85, 4.238, 16.526], [6.982, 6.536, 12.389], [2.25, 10.005, 19.563], [2.928, 0.532, 14.609], [7.438, 9.836, 12.046], [7.935, 8.168, 16.324], [8.993, 2.798, 20.858], [7.175, 5.079, 16.332], [6.429, 8.937, 14.821], [0.952, 8.171, 19.544], [5.402, 3.072, 13.935], [1.012, 8.171, 16.197], [7.167, 6.356, 17.712]]}, "notes_on_the_results": {"known_limit": "Where our DFT code holds a lanthanide's 4f shell in the core, it uses pslibrary's PAW files with an added f projector. That projector was set by agreement with VASP, so a repeat in VASP isn't wholly independent. "}, "run_times": ["melt and quench of 2 cells with the learned potential PET-MAD, 64 runs (180 atoms): 2,581 to 5,042 s each on 4 vCPUs (AMD EPYC, Intel Xeon).", "r²SCAN relaxation in our DFT code, 128 runs (180 atoms): 157 to 736 s each on 16 vCPUs (AMD EPYC, Intel Xeon).", "HSE06 single point in our DFT code, 4 runs (180 atoms): 952 to 1,019 s each on 16 vCPUs (AMD EPYC)."]}